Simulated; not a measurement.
{"reaction": "V(SMe)4 → V(SMe)3 + SMe", "what": "Loss of SMe from tetrakis(methanethiolato)vanadium as a radical, in the gas", "ligands": {"SMe": "methanethiolato"}, "about": "Each species is calculated as one uncharged molecule in vacuum, in its lowest form found, whatever its form in a real solid, liquid or vapour. Molecules are chosen to fill series, and some have never been made.", "series": ["Loss of SMe from M(SMe)4 as a radical, in the gas", "Loss of X from VX4 as a radical, in the gas"], "method": {"program": "The DFT code, in Gaussian basis sets, with all electrons and scalar relativity (X2C).", "structures": "Shapes, conformers and spins were searched with the learned potential OrbMol-v2. The lowest few of each spin were then relaxed in PBE0-D3(BJ), which also gave the harmonic vibrations. That used x2c-TZVPPall on C and H, and the energies' basis on other atoms.", "energies": "Single points on those structures, each with a search for lower electronic states, in x2c-TZVPPall (quadruple zeta from K on) with added diffuse functions, and with no counterpoise correction. Open shells are unrestricted, and so is a singlet where that lowers it. Each species has the spin that is lowest in ωB97M-V, which is the main method. ωB97M(2) is a double hybrid. Its second-order term can fail badly for a partly filled d shell, above all in the first row.", "CCSD(T)": "On restricted Hartree–Fock orbitals, in x2c-TZVPPall, plus MP2's change on going to x2c-QZVPPall with added diffuse functions. Hf to Hg instead have cc-pwCVTZ-PP and cc-pwCVQZ-PP, with core potentials. The valence is correlated, with any shells just under it, and the rest is frozen. It isn't extrapolated to a complete basis.", "thermal_terms": "An ideal gas at 1 bar, of rigid rotors with PBE0-D3(BJ)'s unscaled harmonic vibrations. The entropy of modes under about 100 cm⁻¹ is damped by Grimme's formula. Only one conformer counts, so entropies and free energies of floppy molecules are rough. All the methods share these terms, and the spin–orbit shift.", "charges_and_bond_orders": "Intrinsic charges and spin populations come from the DFT code's own form of intrinsic atomic orbitals, and bond orders are Wiberg–Mayer indices in similar orbitals.", "spin_orbit_coupling": "Only degenerate radicals' first-order lowering is counted, from their PBE0 orbitals, or for a free atom from the DFT code's built-in PBE atom."}, "check_against_measurements": "This reaction counts as unchecked, as the check had too few cases like it. On 30 measured transition metals' bond enthalpies (nearly all to F, Cl or methyl, and none of them to Zr or Hf), ωB97M-V is off by a mean of 18 kJ/mol (4.8%), and passes the marks that were set beforehand.", "check_of_the_search": "Of 139 random reactions that were searched again, with 2.5 times the effort and other random starts, 0 of 263 species and 2 of 32 saddles came out over 4 kJ/mol lower. The largest fall in a barrier was 41 kJ/mol (13%). The reaction enthalpies moved by a mean of 0.1 kJ/mol (0.04%). That leaves out 1 whose repeat hadn't ended.", "doubts": ["Some of these results are doubtful; see the notes after them."], "products_less_reactants": {"enthalpy_at_298_K_kJ_per_mol": {"ωB97M-V": 222.5, "PBE0-D3(BJ)": 247.6, "r²SCAN-D4": 278.5, "ωB97M(2)": 287.1, "CCSD(T)": 261.0}, "agreement": "The 5 values agree on its sign. They span 65 kJ/mol, or 29% of ωB97M-V's.", "its_parts_kJ_per_mol": {"ωB97M-V electronic energy": 237.1, "spin–orbit shift": -2.2, "PBE0-D3(BJ) zero-point energy": -11.0, "heating to 298 K": -1.3}, "PBE0-D3(BJ)_entropy_at_298_K_J_per_mol_K": 170, "ωB97M-V_Gibbs_energy_at_1_bar_kJ_per_mol": {"298 K": 172, "500 K": 134, "700 K": 96}, "D3(BJ)_dispersion's_part_of_PBE0's_value_kJ_per_mol": 17.8}, "the_broken_bond_in_PBE0-D3(BJ)": {"ligand": "SMe", "distances_Å": {"V–S": 2.202}, "bond_order": 1.07, "relaxed_force_constant_N_per_m": 212, "ligand's_intrinsic_charge_e": -0.23, "ligand's_Bader_charge_e": -0.4, "electronic_energy_to_part_the_unrelaxed_fragments_kJ_per_mol": 285, "their_relaxation_afterwards_kJ_per_mol": {"the rest": -21, "the ligand": -2}}, "ceilings_on_the_rate": {"method": "A rough ceiling, as no path was searched: the equilibrium constant, times the rate at which the two products would rejoin if every collision of hard spheres 5 Å across did so, and at most kT/h. A barrier to rejoining, a change of spin or the need to line up makes the real rate lower, perhaps by powers of ten. It's the forward rate alone, in the high-pressure limit, so a small molecule at a reactor's pressure can be far slower, and a surface far faster. The rates aren't checked against measurements, and an error of 10 kJ/mol changes one 8-fold at 300 °C. The methods share their entropies, whose error can be tenfold too, and isn't in the spread.", "200 °C": {"log10_of_the_rate_per_s": {"ωB97M-V": -5.6, "PBE0-D3(BJ)": -8.3, "r²SCAN-D4": -11.7, "ωB97M(2)": -12.7, "CCSD(T)": -9.8}, "spread_across_methods_in_powers_of_ten": 7.1, "in_ωB97M-V": {"set_by": "the products' parting", "ΔH_kJ_per_mol": 221, "log10_of_the_prefactor_of_exp(−ΔH/RT)_per_s": 18.8}}, "300 °C": {"log10_of_the_rate_per_s": {"ωB97M-V": -1.2, "PBE0-D3(BJ)": -3.5, "r²SCAN-D4": -6.3, "ωB97M(2)": -7.1, "CCSD(T)": -4.7}, "spread_across_methods_in_powers_of_ten": 5.9, "in_ωB97M-V": {"set_by": "the products' parting", "ΔH_kJ_per_mol": 220, "log10_of_the_prefactor_of_exp(−ΔH/RT)_per_s": 18.8}}, "400 °C": {"log10_of_the_rate_per_s": {"ωB97M-V": 1.9, "PBE0-D3(BJ)": -0.1, "r²SCAN-D4": -2.5, "ωB97M(2)": -3.1, "CCSD(T)": -1.1}, "spread_across_methods_in_powers_of_ten": 5.0, "in_ωB97M-V": {"set_by": "the products' parting", "ΔH_kJ_per_mol": 218, "log10_of_the_prefactor_of_exp(−ΔH/RT)_per_s": 18.8}}}, "species": [{"species": "V(SMe)4", "name": "tetrakis(methanethiolato)vanadium", "formula": "C4H12S4V", "spin": "doublet", "⟨S²⟩_in_ωB97M-V": 0.78, "starts_relaxed": {"by the learned potential": 32, "by DFT, until clearly higher": 2}, "in_PBE0-D3(BJ)": {"bonds_to_the_centre": [{"ligand": "SMe", "count": 4, "distances_Å": {"V–S": 2.202}, "bond_order": 1.07, "relaxed_force_constant_N_per_m": 212, "ligand's_intrinsic_charge_e": -0.23}], "angles_degrees": {"S–V–S": [109, 110]}, "centre's_charge_e": {"intrinsic": 0.91, "Bader": 1.59}, "centre's_intrinsic_spin_population": 1.25, "dipole_moment_D": 0.01, "highest_filled_level_eV": -6.55, "orbital_gap_eV": 3.86, "zero_point_energy_kJ_per_mol": 410.8, "entropy_at_298_K_J_per_mol_K": 546, "strongest_harmonic_infrared_bands_[cm⁻¹,km/mol]": [[464, 257], [1335, 36], [1461, 44], [1468, 20], [3062, 79]], "atoms_Å": "V 0.000 0.000 0.000; C 0.829 1.167 -2.845; S 1.386 -0.134 -1.705; H 0.889 2.140 -2.361; H -0.197 0.978 -3.154; H 1.484 1.148 -3.715; C -0.673 -1.300 2.825; S 0.550 -1.516 1.499; H -0.454 -2.031 3.601; H -0.604 -0.295 3.238; H -1.677 -1.465 2.438; C -2.025 -2.024 -1.390; S -2.061 -0.349 -0.689; H -1.736 -2.743 -0.626; H -3.027 -2.253 -1.751; H -1.318 -2.069 -2.216; C 1.851 2.168 1.404; S 0.115 2.007 0.896; H 2.504 2.082 0.537; H 1.972 3.149 1.860; H 2.104 1.393 2.126"}}, {"species": "V(SMe)3", "name": "tris(methanethiolato)vanadium", "formula": "C3H9S3V", "spin": "triplet", "⟨S²⟩_in_ωB97M-V": 2.031, "spins_tried": ["singlet", "triplet"], "electronic_energies_of_other_low_spins_over_this_one_kJ_per_mol": {"broken-symmetry singlet (a mixture of spins, with ⟨S²⟩ = 1.00 in ωB97M-V)": {"ωB97M-V": 46.1, "PBE0-D3(BJ)": 45.3, "r²SCAN-D4": 48.4, "ωB97M(2)": 42.3}}, "starts_relaxed": {"by the learned potential": 70, "by DFT, until clearly higher": 4}, "in_PBE0-D3(BJ)": {"bonds_to_the_centre": [{"ligand": "SMe", "count": 2, "distances_Å": {"V–S": 2.225}, "bond_order": 0.87, "relaxed_force_constant_N_per_m": 212, "ligand's_intrinsic_charge_e": -0.31}, {"ligand": "SMe", "count": 1, "distances_Å": {"V–S": 2.246}, "bond_order": 0.93, "relaxed_force_constant_N_per_m": 189, "ligand's_intrinsic_charge_e": -0.35}], "angles_degrees": {"S–V–S": [118, 123]}, "centre's_charge_e": {"intrinsic": 0.97, "Bader": 1.47}, "centre's_intrinsic_spin_population": 2.17, "dipole_moment_D": 1.2, "highest_filled_level_eV": -6.24, "orbital_gap_eV": 4.19, "zero_point_energy_kJ_per_mol": 306.4, "entropy_at_298_K_J_per_mol_K": 472, "strongest_harmonic_infrared_bands_[cm⁻¹,km/mol]": [[440, 87], [467, 94], [2704, 38], [2730, 36], [3059, 26]], "atoms_Å": "V 0.000 0.000 0.000; C -0.924 2.003 1.091; S -0.324 2.113 -0.617; H -0.848 0.973 1.540; H -0.341 2.632 1.760; H -1.983 2.246 1.157; C -3.080 -0.916 0.695; S -1.671 -1.469 -0.309; H -3.881 -1.645 0.576; H -2.817 -0.862 1.751; H -3.437 0.053 0.351; C 1.886 -1.319 -0.841; S 1.907 -0.739 0.876; H 1.869 -2.406 -0.892; H 2.719 -0.913 -1.411; H 0.973 -1.008 -1.427"}}, {"species": "SMe", "name": "methanethiyl radical", "formula": "CH3S", "smiles": "C[S]", "spin": "doublet", "⟨S²⟩_in_ωB97M-V": 0.753}], "notes_on_the_results": {"doubts": ["ωB97M-V's reaction energy is 38 kJ/mol below CCSD(T)'s 276 (both electronic), so the main value is unsure."]}, "run_times": ["search over shapes, conformers and spins, with the learned potential OrbMol-v2, 3 runs (5 to 21 atoms): 11 to 203 s each on 4 vCPUs (AMD EPYC, Intel Xeon).", "PBE0-D3(BJ) relaxations and vibrations, in the DFT code, 2 runs (16 to 21 atoms): 1,002 to 1,916 s each on 8 vCPUs (AMD EPYC).", "single points in four functionals, with PBE0's charges and bond orders, in the DFT code, 3 runs (16 to 21 atoms): 214 to 542 s each on 8 vCPUs (AMD EPYC).", "PBE0-D3(BJ) relaxations and vibrations, in the DFT code (5 atoms): 32 s on 4 vCPUs (AMD EPYC).", "single points in four functionals, with PBE0's charges and bond orders, in the DFT code (5 atoms): 24 s on 4 vCPUs (AMD EPYC).", "CCSD(T) in a triple-zeta basis, and MP2 in a quadruple-zeta one, in the DFT code (21 atoms): 182 s on one H200.", "CCSD(T) in a triple-zeta basis, and MP2 in a quadruple-zeta one, in the DFT code, in which at least one calculation stopped for want of memory (16 atoms): 469 s on 16 vCPUs (AMD EPYC).", "CCSD(T) in a triple-zeta basis, and MP2 in a quadruple-zeta one, in the DFT code (16 atoms): 1,303 s on 32 vCPUs (AMD EPYC).", "CCSD(T) in a triple-zeta basis, and MP2 in a quadruple-zeta one, in the DFT code (5 atoms): 15 s on 4 vCPUs (AMD EPYC).", "PBE0-D3(BJ) single points of the two unrelaxed fragments, in the DFT code (16 atoms): 16 s on 8 vCPUs (AMD EPYC)."]}